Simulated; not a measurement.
{"formula": "K3VO4·7H2O", "space_group": "P2_1", "property": "relaxed structure and formation energy", "method": {"name": "r²SCAN", "program": "dft", "known_error": "On oxides and halides in our tests, it missed measured formation enthalpies by 0.07 eV per atom and volumes by 1% on average. Its competing phases and elements may have used any of our builds. Put on one zero, their energies agreed within 0.13 meV per atom in nine of ten, but about one magnetic run in fifty ended in another state."}, "notes": ["A learned potential took the relaxation's first steps, and DFT finished it. No distortion of lower symmetry was looked for, except any that an order of spins or orbitals brings, so the crystal may be unstable against one.", "The hull is built from a list of measured and predicted phases of these elements, in the same method. Most of those were relaxed by a learned potential and then loosely by DFT, which in a few left the potential's cell as it was.", "In our tests the cohesive energies of 22 transition metals missed by 0.4 eV per atom on average, and a compound carries its elements' errors in proportion.", "The formation energy leaves out zero-point energy, which matters with so much hydrogen.", "A label such as K1 counts that element's sites, in the structure's order.", "The formation energy is relative to bcc K, bcc V, O₂ molecules and H₂ molecules.", "Our list of phases has no other structure of this formula, so none was compared.", "In a chromate or an alkali metal's vanadate, the gap in r²SCAN can be too wide, as four were by 15 to 23% in our tests."], "structure": {"cell": {"a": 7.981, "b": 9.445, "c": 8.56, "beta": 109.24}, "sites": [["K", "2a", 0.0193, 0, 0.3188], ["K", "2a", 0.0714, 0.1264, 0.7687], ["K", "2a", 0.3583, 0.5996, 0.1309], ["V", "2a", 0.4725, 0.1462, 0.2482], ["O", "2a", 0.0133, 0.6887, 0.9531], ["O", "2a", 0.0292, 0.7601, 0.533], ["O", "2a", 0.2059, 0.4389, 0.3657], ["O", "2a", 0.2652, 0.8753, 0.9341], ["O", "2a", 0.2789, 0.381, 0.8854], ["O", "2a", 0.291, 0.1757, 0.3093], ["O", "2a", 0.3008, 0.8076, 0.3384], ["O", "2a", 0.3192, 0.0641, 0.6174], ["O", "2a", 0.3786, 0.7848, 0.6846], ["O", "2a", 0.4054, 0.135, 0.0383], ["O", "2a", 0.4309, 0.4894, 0.6712], ["H", "2a", 0.0401, 0.3208, 0.419], ["H", "2a", 0.082, 0.7712, 0.9411], ["H", "2a", 0.1036, 0.1962, 0.1337], ["H", "2a", 0.1561, 0.7724, 0.5988], ["H", "2a", 0.2484, 0.3449, 0.3427], ["H", "2a", 0.2902, 0.4633, 0.4766], ["H", "2a", 0.3169, 0.8443, 0.8499], ["H", "2a", 0.3277, 0.9629, 0.9831], ["H", "2a", 0.3302, 0.103, 0.5149], ["H", "2a", 0.3384, 0.2963, 0.9462], ["H", "2a", 0.3345, 0.7878, 0.4568], ["H", "2a", 0.3474, 0.4101, 0.8135], ["H", "2a", 0.3528, 0.9636, 0.6243], ["H", "2a", 0.396, 0.871, 0.3306]], "relaxed_in": "r²SCAN", "before_relaxation": {"source": "a guess, made by putting other elements into another crystal's structure, and relaxing or resizing it with learned potentials", "space_group": "P2_1", "cell": {"a": 8.087, "b": 9.559, "c": 8.666, "beta": 108.81}, "sites": [["K", "2a", 0.0257, 0, 0.3144], ["K", "2a", 0.0725, 0.1265, 0.7653], ["K", "2a", 0.3552, 0.6024, 0.1329], ["V", "2a", 0.4785, 0.1501, 0.2482], ["O", "2a", 0.0082, 0.695, 0.952], ["O", "2a", 0.0282, 0.7603, 0.532], ["O", "2a", 0.2058, 0.4367, 0.3705], ["O", "2a", 0.2601, 0.8825, 0.9315], ["O", "2a", 0.2775, 0.381, 0.885], ["O", "2a", 0.2978, 0.1802, 0.3089], ["O", "2a", 0.3121, 0.8135, 0.3441], ["O", "2a", 0.3233, 0.0682, 0.6169], ["O", "2a", 0.3724, 0.7869, 0.6849], ["O", "2a", 0.4118, 0.1386, 0.0401], ["O", "2a", 0.4269, 0.4936, 0.6719], ["H", "2a", 0.0427, 0.3203, 0.4223], ["H", "2a", 0.0777, 0.7757, 0.9398], ["H", "2a", 0.1074, 0.2024, 0.1323], ["H", "2a", 0.1531, 0.7728, 0.5975], ["H", "2a", 0.2512, 0.345, 0.3463], ["H", "2a", 0.2874, 0.4628, 0.4797], ["H", "2a", 0.3115, 0.8496, 0.8486], ["H", "2a", 0.3255, 0.9669, 0.9825], ["H", "2a", 0.3342, 0.1065, 0.5153], ["H", "2a", 0.3371, 0.2978, 0.9457], ["H", "2a", 0.3405, 0.7936, 0.4607], ["H", "2a", 0.3448, 0.4115, 0.8135], ["H", "2a", 0.3526, 0.968, 0.6233], ["H", "2a", 0.4065, 0.8765, 0.3369]]}}, "values": {"formation_energy_eV_per_atom": -1.434, "energy_above_hull_meV_per_atom": 0, "cohesive_energy_eV_per_atom": 3.89, "band_gap_eV": 4.57, "gap_is_direct": true, "least_direct_gap_eV": 4.57, "density_g_per_cm3": 1.95, "volume_Å3_per_atom": 10.5, "magnetic_order": "none", "dimensions_of_bonding": 3, "is_polar": true, "nearest_neighbours_Å": {"O–H": 0.98, "V–O": 1.7, "K–O": 2.69}, "neighbours": {"K1": "7 O at 2.69 to 2.93 Å", "K2": "8 O (7 at 2.75 to 2.93 and 1 at 3.29 Å)", "K3": "7 O at 2.75 to 3.07 Å [1 more O at 3.68 Å]", "V": "4 O at 1.70 to 1.73 Å [VO₄ tetrahedron]", "O1, O2, O5 and O8": "2 H at 0.98 to 0.99 Å (107 to 108° apart) and 3 K at 2.69 to 2.93 Å", "O3 and O4": "2 H at 0.99 Å (103 to 107° apart) and 2 K at 2.77 to 3.07 Å (K–O–K 81 to 162°)", "O6": "1 H at 1.68 Å (bonded to another atom), 1 V at 1.72 Å and 1 K at 2.75 Å", "O7": "2 H at 0.98 and 0.99 Å (103° apart) and 3 K (1 at 2.79, 1 at 2.85 and 1 at 3.29 Å, the nearest two 135° apart)", "O9 and O11": "3 H at 1.69 to 1.78 Å (bonded to other atoms) and 1 V at 1.71 to 1.73 Å", "O10": "1 V at 1.70 Å and 2 K at 2.75 and 2.90 Å", "H1, H2, H9, H11, H13 and H14": "1 O at 0.98 to 0.99 Å, facing 1 O at 1.76 to 1.90 Å (O–H···O 160 to 177°)", "H3, H4, H5, H6, H7, H8, H10 and H12": "1 O at 0.99 Å, facing 1 O at 1.68 to 1.75 Å (O–H···O 166 to 175°)"}, "shortest_distances_of_other_pairs_Å": {"K–K": 3.63, "K–V": 3.93}, "lowest_mixture_of_other_formulas": [{"formula": "KOH·4H2O", "space_group": "P2_1/c", "share_of_atoms": 0.69, "formation_energy_eV_per_atom": -1.154, "structure_is_from": "the Materials Project"}, {"formula": "K5V3O10", "space_group": "P4_12_12", "share_of_atoms": 0.207, "formation_energy_eV_per_atom": -2.498, "structure_is_from": "the Materials Project"}, {"formula": "H2O", "space_group": "Cmc2_1", "share_of_atoms": 0.103, "formation_energy_eV_per_atom": -1.045, "structure_is_from": "the Materials Project"}], "energy_above_that_mixture_meV_per_atom": -13}, "notes_on_the_results": {"notes": ["The relaxed crystal is itself among the listed phases, one built by analogy with a form of K₃H₁₄PO₁₁.", "No moments survive from a start with parallel spins.", "The band gap is direct, at the zone-boundary point k = (0.5, 0, 0). The valence bands are as high at Γ, to within 0.01 eV. Here k is in the reciprocal axes of the conventional cell."]}, "run_times": {"relaxation_and_ground_state": ["The learned potential PET-OMat, first guess at the structure, which DFT may not use (58 atoms): 16 s on 4 vCPUs (AMD EPYC).", "r²SCAN single point, 2 runs (58 atoms): 27 s (16 k-points, spin-polarised) and 30 s (72 k-points) on 16 vCPUs (Intel Xeon).", "r²SCAN relaxation (58 atoms, 16 k-points, 7 steps): 29 s on 16 vCPUs (Intel Xeon).", "r²SCAN single point with band energies, 2 runs (58 atoms, 16 k-points): 17 s (bands at 23 k-points) and 49 s (bands at 69 k-points) on 16 vCPUs (Intel Xeon).", "Together these used 42 vCPU-minutes."]}}